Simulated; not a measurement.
{"formula": "Cs2(OH)F", "space_group": "P2_1/m", "property": "relaxed structure and formation energy", "method": {"name": "r²SCAN", "program": "dft", "known_error": "On oxides and halides in our tests, it missed measured formation enthalpies by 0.07 eV per atom and volumes by 1% on average. Its competing phases and elements may have used any of our builds. Put on one zero, their energies agreed within 0.13 meV per atom in nine of ten, but about one magnetic run in fifty ended in another state."}, "notes": ["The hull is built from a list of measured and predicted phases of these elements, in the same method. Most of those were relaxed by a learned potential and then loosely by DFT, which in a few left the potential's cell as it was.", "The formation energy leaves out zero-point energy, which matters with so much hydrogen.", "A label such as Cs1 counts that element's sites, in the structure's order.", "The formation energy is relative to bcc Cs, O₂ molecules, H₂ molecules and F₂ molecules.", "Our list of phases has no other structure of this formula, so none was compared.", "The gap in r²SCAN is typically 20 to 30% too narrow, by our tests."], "values": {"formation_energy_eV_per_atom": -1.95, "energy_above_hull_meV_per_atom": 35, "cohesive_energy_eV_per_atom": 3.43, "band_gap_eV": 4.48, "gap_is_direct": false, "least_direct_gap_eV": 4.56, "density_g_per_cm3": 4.29, "volume_Å3_per_atom": 23.35, "magnetic_order": "none", "dimensions_of_bonding": 3, "is_polar": false, "nearest_neighbours_Å": {"O–H": 0.96, "Cs–O": 2.87, "Cs–F": 2.98}, "neighbours": {"Cs1": "4 F (2 at 2.98, 1 at 3.11 and 1 at 3.20 Å) and 2 O at 3.11 Å [CsF₄O₂ octahedron, angles 78 to 96°]", "Cs2": "4 O (1 at 2.87, 2 at 3.10 and 1 at 3.43 Å) and 2 F at 3.13 Å [CsO₄F₂ octahedron, uneven bonds, angles 75 to 99°]", "O": "1 H at 0.96 Å and 6 Cs at 2.87 to 3.43 Å", "H": "1 O at 0.96 Å", "F": "6 Cs at 2.98 to 3.20 Å"}, "lowest_mixture_of_other_formulas": [{"formula": "CsOH", "space_group": "Cmc2_1", "share_of_atoms": 0.6, "formation_energy_eV_per_atom": -1.405, "structure_is_from": "the Materials Project"}, {"formula": "CsF", "space_group": "Fm-3m", "share_of_atoms": 0.4, "formation_energy_eV_per_atom": -2.856, "structure_is_from": "the Materials Project"}], "energy_above_that_mixture_meV_per_atom": 35}, "structure": {"cell": {"a": 6.242, "b": 4.409, "c": 8.566, "beta": 97.91}, "sites": [["Cs", "2e", 0.2321, 0.25, 0.4075], ["Cs", "2e", 0.2272, 0.25, 0.8974], ["O", "2e", 0.763, 0.25, 0.8478], ["H", "2e", 0.6227, 0.25, 0.7856], ["F", "2e", 0.7295, 0.25, 0.3556]], "relaxed_in": "r²SCAN", "before_relaxation": {"source": "a calculated one from the Open Quantum Materials Database", "space_group": "P2_1/m", "cell": {"a": 6.232, "b": 4.389, "c": 8.258, "beta": 103.39}, "sites": [["Cs", "2e", 0.2264, 0.25, 0.4239], ["Cs", "2e", 0.24, 0.25, 0.923], ["O", "2e", 0.7773, 0.25, 0.8243], ["H", "2e", 0.6191, 0.25, 0.7755], ["F", "2e", 0.6996, 0.25, 0.3215]]}}, "notes_on_the_results": {"notes": ["DFT reaches this structure both by itself and after a learned potential has taken the relaxation's first steps. No distortion of lower symmetry was looked for, except any that an order of spins or orbitals brings, so the crystal may be unstable against one.", "No moments survive from a start with parallel spins.", "The band gap is indirect, from the zone-boundary point k = (0, 0.5, 0) to Γ. The least direct gap lies at Γ. Here k is in the reciprocal axes of the conventional cell."]}, "run_times": {"relaxation_and_ground_state": ["The learned potential PET-MAD, first guess at the structure, which DFT may not use (10 atoms): 15 s on 4 vCPUs (Intel Xeon).", "r²SCAN single point, 3 runs (10 atoms): from 13 s (50 k-points, spin-polarised) to 16 s (168 k-points) on 4 vCPUs (Intel Xeon), summing to 43 s.", "r²SCAN relaxation, 3 runs (10 atoms): from 8 s (32 k-points, 2 steps) to 26 s (50 k-points, 7 steps) on 4 vCPUs (Intel Xeon), summing to 51 s.", "r²SCAN single point with band energies (10 atoms, 50 k-points, bands at 97 k-points): 7 s on 16 vCPUs (Intel Xeon).", "r²SCAN single point with band energies (10 atoms, 50 k-points, bands at 10 k-points): 10 s on 4 vCPUs (Intel Xeon).", "Together these used 9.8 vCPU-minutes."]}}